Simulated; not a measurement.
{"film": "amorphous In–Ga oxide (In:Ga = 1:1)", "defect": "one or two trapped holes", "series": "Trapped holes in amorphous In–Ga oxide (In:Ga = 1:1), from site to site", "method": "Plane-wave PAW DFT in our DFT code, at the one k-point (¼, ¼, ¼) and at the film's own fixed lattice. r²SCAN found the structures, with the middle of a smooth cutoff at 330 eV in the searches and then at 540 eV. HSE06, DD-PBE0 and HISS are single points at those structures, at 510 eV. DD-PBE0 has 1/ε∞ = 0.275 of exact exchange, by the film's calculated ε∞, and HISS is a double range-separated hybrid. An even number of electrons was relaxed without spin, and then tested for a lower magnetic state in r²SCAN, but not in the hybrids. \"HSE06, relaxed\" is no single point, but has each structure converged again in HSE06. At each charge DFT relaxed starting structures about the site. Where a first round of those gave a form of the wanted sort, with an even number of electrons, a learned potential proposed more. The lowest form of that sort was taken, which needn't be the lowest in the cell. Where hops were searched, it then settled, step by step, into any lower minimum that it reaches with its charge kept, either over less than 0.2 eV or, if that minimum is no hop away, by a way no higher than its lowest hop. The film wasn't annealed about it. No atom comes or goes, and charge 0 is the perfect film. At +2 two O are bonded, as a peroxide. The first starts lay within about 3.5 Å of the chosen O, and were followed wherever they relaxed to. At +1 one hole is trapped, within 4.2 Å of the chosen O, and may lie on other atoms. A single hole counts as trapped if two atoms have at least 0.45 of its spin in r²SCAN, by Hirshfeld's moments. r²SCAN tends to spread a hole, and to distort the film too little about it. It may find none where a hybrid would, and the hybrids' single points may bind one too weakly. That, or a missed form, would make the correlation energy U too low. So a hole was also relaxed in HSE06 directly, with the metals pushed back from one O near the defect, and the spin set there. It began from r²SCAN's lowest minimum, or from the form with no hole, and r²SCAN's starts may include its result. In \"HSE06, relaxed\", levels and comparisons between sites take the lower of the two forms, unless that hole went over 4.2 Å away. Where it's over 0.1 eV the lower, those comparisons leave out the other methods' values that involve this charge, as a film's means always do. They leave out those values in every method where HSE06's hole didn't stay at the defect, and r²SCAN's lies over 0.2 eV above one that spread or went elsewhere. A formation energy has the Fermi level at the same method's conduction edge and has Kumagai and Oba's correction for a charge's images. A level (q/q′) is the Fermi level at which those charges' lowest forms tie. Unless they say otherwise, levels are counted from the same method's conduction edge in the perfect cell, with its atoms at rest, so a positive one is in the band. The valence edge is that cell's highest filled level, and a level under it means that the holes would rather be in the band. Two charges' forms may lie at different places, and what is calculated from both then includes the energy of that move. The edges are from a 2×2×2 mesh through Γ. Electrons that spread over more than a quarter of the atoms are the band's, and give no value. Atoms' charges and spins, lengths and harmonic wavenumbers are r²SCAN's, the last with all but the defect's own atoms held. A free energy adds the ideal gases, those atoms' modes and an O₂'s spin states, less the chosen O's three modes for each O of the film that those atoms include or replace, and no other change in the film's vibrations or edges. To see whether the glass itself had relaxed, each of r²SCAN's forms was undone and relaxed, which can miss a gain. A form one hop away wasn't, and may include one. It's the end of a hop that was recorded, and others may end lower. In, Ga and Zn count as bonded to O, F or N within 2.65, 2.35 and 2.5 Å, and to Cl within 0.35 more. Two anions are bonded within 2.1 Å, or 2.3 with Cl. A metal's count of O leaves out an added O₂. Its bond to O is broken or made if it passes that length by 0.15 Å on both sides. Coordinates are in Å from the middle of the defect's anions, or from the O that has most of a lone hole, as are a form's distances to the chosen site and to other forms. The film's change leaves out any atom that is added or taken out, with its bonds.", "film's_making": "The film is modelled by 8 cubic, periodic and stoichiometric cells of 180 atoms, with no surface and no hydrogen of their own. A learned potential cooled each from a melt, at 10 K/ps from 1,900 to 700 K, at no pressure. r²SCAN relaxed the cells to zero pressure, though a cube keeps a shear stress of about 1 GPa, and aged them: it put a vacancy (neutral, and +2) or a proton at each O, or a hydride beside each metal atom, relaxed, undid that and relaxed again, and kept any form that was over 0.04 eV lower with no O–O or metal–metal bond. A wider search can still find lower ones. A sputtered or ALD film isn't made so, and its structure may differ.", "known_errors": "At 30 sites of ten such defects in three compositions, r²SCAN's search was repeated with up to twice the starts and other random shakes. Of their 55 forms, 51 kept their energy within 0.05 eV. The other four differed by 0.3 to 0.5 eV (20 to 35% of r²SCAN's mean gap), two each way, so a search can miss a lower form. In cells four times as large, relaxed again in r²SCAN at the lower cutoff and with no new search, 55 formation energies moved by 0.13 eV, and 39 levels by 0.12 (root mean squares; both about 9% of that gap). Those of charged added O, of two holes and of two trapped electrons moved by up to 0.5. One lone hole spread further there. At the same structures, 16 r²SCAN levels differed in VASP by 0.04 eV, and 47 formation energies by 0.08 (root mean squares; 3 and 6% of that gap). From each method's conduction edge, 27 two-electron levels of added O, and of N, F or Cl in an O's place, lay on average 0.60 eV higher in r²SCAN than in the RPA with G₀W₀'s edge, and 0.42 higher in HSE06 (20 and 14% of G₀W₀'s gap). DD-PBE0's and HISS's differed from the RPA's by 2 and 4% of it (root mean squares).", "lab_check": "No energy or level of this defect in an amorphous film was compared with a measurement, so those and their trends with composition are unchecked. We found no sound measured energy of a peroxide of In, Ga or Zn. In crystals, the enthalpies of making Li₂O₂, SrO₂ and BaO₂ from their metals' oxides and O₂ were compared with measured ones, at 298 K and with r²SCAN's harmonic modes. HSE06's were too high by 0.29 eV for each added O (a root mean square; 49% of their size), which misses our bar of 0.2 eV, DD-PBE0's by 49%, HISS's by 41% and r²SCAN's by 27%. HSE06's changes between metals were off by 17% of the measured changes, within our bar of 50%. In crystalline β-Ga₂O₃ a spin resonance is put down to a hole that traps itself on one O, though that is disputed. r²SCAN's search found none there, which is a miss. HSE06's direct relaxation was added after that, and so doesn't count, but traps one, with its level 0.14 eV (3% of the gap) over the valence edge. HSE06's gap of amorphous InGaZnO₄ is 21% under measured ones, and DD-PBE0's and HISS's are 8 to 9% over.", "cell": {"atoms": "In36 Ga36 O108", "side_Å": 13.14, "film's_density_g/cm³": 6.02}, "site": "cell 1, site 165, an O that was chosen for having the largest share of its cell's highest filled level in r²SCAN, though its defect then led to a lower form of the cell", "that_O_in_the_perfect_film": {"its_metals_(and_how_many_O_each_has)": "Ga at 1.87 Å (5 O), In at 2.04 Å (5 O), In at 2.23 Å (6 O)", "Bader_charge_e": -1.29, "electron's_potential_energy_over_the_mean_at_O_eV": 0.46, "atoms_within_3.5_Å_of_it_xyz": "O 0.00 0.00 0.00; Ga 1.04 -1.54 -0.20; In 0.71 1.90 0.23; In -1.89 -0.93 -0.73; O -0.17 -2.07 -1.55; O 0.62 -2.37 1.48; O 0.90 1.46 2.36; O 2.86 -0.80 -0.42; O -2.93 0.43 0.53; O -0.01 2.26 -2.05; O -2.23 0.72 -2.12; Ga -1.05 -2.09 2.27; O -2.26 -2.20 0.89; O -1.01 3.19 0.32; Ga -0.75 1.06 -3.19"}, "cell's_gap_eV": {"r²SCAN": 1.6, "HSE06": 2.6, "DD-PBE0": 3.54, "HISS": 3.56, "HSE06, relaxed": 2.66}, "calculated_static_permittivity_in_the_correction": 12.9, "charges": [{"charge": "+2", "starting_structures": "47", "it_is": "a peroxide ion", "bonds": ["O–O at 1.491 Å"], "its_anions": [{"atom": "O", "its_metals_(and_how_many_O_each_has)": "In at 2.23 Å (5 O), In at 2.24 Å (6 O)", "Bader_charge_e": -0.7}, {"atom": "O", "its_metals_(and_how_many_O_each_has)": "In at 2.26 Å (5 O), In at 2.40 Å (6 O)", "Bader_charge_e": -0.71}], "from_the_chosen_site_Å": 4.59, "film's_change": {"furthest_move": "O by 1.38 Å", "move_over_0.5_Å": "3 O", "bonds_broken": "2 In–O"}, "atoms_within_3.5_Å_xyz": "O -0.26 -0.12 -0.69; O 0.26 0.12 0.69; In 0.62 1.61 -1.80; In 0.56 -1.83 1.78; In -1.42 -1.97 -1.09; In -0.32 2.34 1.38; Ga 2.83 -0.41 0.20; O 2.51 0.83 -1.14; O -1.12 -2.58 0.93; O 2.13 -2.12 0.47; O -2.30 1.67 1.30; O 0.49 3.18 -0.38; O -3.07 -0.65 -1.16; O 2.88 0.27 1.92", "its_own_atoms'_wavenumbers_cm⁻¹": [846, 480, 372, 245, 182, 143], "formation_energy_eV": {"r²SCAN": 1.91, "HSE06": 2.29, "DD-PBE0": 3.12, "HISS": 3.28, "HSE06, relaxed": 2.37}, "of_which_the_images'_correction_in_r²SCAN_eV": 0.43}, {"charge": "+1", "starting_structures": "11, of which 8 trapped their charge on other atoms", "atoms_with_at_least_0.1_of_the_hole's_spin": [{"atom": "O", "its_metals_(and_how_many_O_each_has)": "In at 2.06 Å (5 O), In at 2.15 Å (6 O)", "Bader_charge_e": -0.94, "spin": 0.54}, {"atom": "O", "its_metals_(and_how_many_O_each_has)": "In at 2.15 Å (5 O), In at 2.19 Å (6 O), In at 2.63 Å (7 O)", "Bader_charge_e": -1.08, "spin": 0.39, "from_the_first_Å": 2.34}], "from_the_chosen_site_Å": 4.0, "film's_change": {"furthest_move": "O by 0.93 Å", "move_over_0.5_Å": "2 O", "bonds_broken": "1 In–O"}, "atoms_within_3.5_Å_xyz": "O 0.00 0.00 0.00; In -1.35 -1.56 -0.02; In 0.60 1.97 -0.61; O 0.52 0.72 2.16; O 2.55 1.33 0.04; O -1.21 2.07 -1.80; O -3.05 -0.24 -0.01; Ga 2.78 0.08 1.39; O -1.83 -1.06 -2.31; O 1.31 0.71 -2.77; O -1.14 -2.09 2.07; O 2.15 -1.65 1.67; In 0.53 -1.30 2.90", "formation_energy_eV": {"r²SCAN": 1.14, "HSE06": 1.53, "DD-PBE0": 1.96, "HISS": 2.11, "HSE06, relaxed": 1.58}, "of_which_the_images'_correction_in_r²SCAN_eV": 0.09, "the_hole_as_it_relaxed_in_HSE06_directly,_with_that_method's_lengths_and_spins": {"atoms_with_at_least_0.1_of_the_hole's_spin": [{"atom": "O", "its_metals_(and_how_many_O_each_has)": "Ga at 1.97 Å (5 O), In at 2.11 Å (5 O), In at 2.63 Å (6 O)", "spin": 0.83}], "from_the_chosen_site_Å": 0.22, "from_the_other_charges'_forms_Å": {"+2": 4.4}, "film's_change": {"furthest_move": "O by 0.28 Å"}, "formation_energy_eV": {"HSE06, relaxed": 2.41}}}], "between_the_charges'_forms_in_r²SCAN_Å": {"+2 and +1": 1.2}, "levels_from_the_conduction_edge_eV": {"(+2/0)": {"r²SCAN": -0.96, "HSE06": -1.14, "DD-PBE0": -1.56, "HISS": -1.64, "HSE06, relaxed": -1.18}, "(+2/+1)": {"r²SCAN": -0.78, "HSE06": -0.76, "DD-PBE0": -1.16, "HISS": -1.16, "HSE06, relaxed": -0.78}, "(+1/0)": {"r²SCAN": -1.14, "HSE06": -1.53, "DD-PBE0": -1.96, "HISS": -2.11, "HSE06, relaxed": -1.58}}, "those_levels_over_the_valence_edge_eV": {"(+2/0)": {"r²SCAN": 0.65, "HSE06": 1.45, "DD-PBE0": 1.97, "HISS": 1.92, "HSE06, relaxed": 1.47}, "(+2/+1)": {"r²SCAN": 0.83, "HSE06": 1.84, "DD-PBE0": 2.37, "HISS": 2.39, "HSE06, relaxed": 1.87}, "(+1/0)": {"r²SCAN": 0.46, "HSE06": 1.07, "DD-PBE0": 1.57, "HISS": 1.44, "HSE06, relaxed": 1.07}}, "correlation_energy_U,_the_second_electron's_level_less_the_first's_eV": {"r²SCAN": -0.36, "HSE06": -0.77, "DD-PBE0": -0.8, "HISS": -0.95, "HSE06, relaxed": -0.8}, "notes": ["Adding this defect and undoing it lowered the cell by 0.65 eV in r²SCAN, so the search began again from the lower cell, in which the chosen O may have moved, and all values are counted from that.", "At charge +1, r²SCAN's search also reached a form that is 0.19 eV lower, but isn't counted, as it traps its charge on other atoms."], "note_on_the_runs": "A run of rough relaxations has up to four, with the time of all and the steps of the longest.", "run_times": ["rough r²SCAN relaxations of a search, in our DFT code, 69 runs (180 atoms): 79 to 2,194 s each on 4 vCPUs (AMD EPYC, Intel Xeon).", "relaxations with a learned potential, and not DFT, 3 runs (180 atoms): 7 s each on one shared H100.", "r²SCAN relaxation and single point, in our DFT code, 4 runs (180 atoms): 219 to 466 s each on 8 vCPUs (AMD EPYC).", "single points in HSE06, DD-PBE0, HISS, with the search for lower states, in our DFT code, 3 runs (180 atoms): 39 to 165 s each on one H100.", "HSE06 relaxation and single point, in our DFT code, 4 runs (180 atoms): 22 to 53 s each on one H100.", "r²SCAN force constants by finite differences, in our DFT code, 2 runs (180 atoms): 253 to 479 s each on 8 vCPUs (AMD EPYC).", "r²SCAN relaxation and single point, in our DFT code (180 atoms): 14 s on one H200.", "rough r²SCAN relaxations of a search, in our DFT code (180 atoms): 9 s on one H200.", "single points in r²SCAN, HSE06, DD-PBE0, HISS, with the search for lower states, in our DFT code (180 atoms): 134 s on one H100.", "single points in HSE06, with the search for lower states, in our DFT code (180 atoms): 40 s on one H100."]}